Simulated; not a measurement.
{"formula": "ScNiRuIn", "space_group": "F-43m", "property": "band gap", "method": {"name": "HSE06, without phonons or spin–orbit coupling", "program": "dft", "known_error": "In our tests HSE06 closed several narrow gaps, of up to 0.3 eV, and an optical one of 0.75 eV. A zero can also be false where the real crystal has a lower symmetry."}, "structure": {"cell": {"a": 6.316}, "sites": [["Sc", "4a", 0, 0, 0], ["Ni", "4c", 0.25, 0.25, 0.25], ["Ru", "4d", 0.75, 0.75, 0.75], ["In", "4b", 0.5, 0.5, 0.5]], "relaxed_in": "r²SCAN", "starting_structure": "a calculated one from the Open Quantum Materials Database"}, "values": {"band_gap_eV": 0.0, "band_gap_with_spin_orbit_eV": null}, "ground_state": {"method": "r²SCAN", "program": "dft", "energy_above_hull_meV_per_atom": 15, "band_gap_eV": 0.0, "magnetic_order": "none"}, "notes_on_the_results": {"notes": ["HSE06 with spin–orbit coupling wasn't run, since so plain a metal would have no gap with it either."]}, "run_times": {"this_property": ["HSE06 single point with band energies (4 atoms, 6×6×6 k-mesh, bands at 4 k-points): 12 s on 16 vCPUs (AMD EPYC)."]}}